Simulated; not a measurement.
{"material": "amorphous SiO₂/largely crystalline HfO₂ with an oxide layer of 75% Mg and 25% W", "family": "dipole layers between amorphous silica and largely crystalline hafnia", "design": {"dopant": "Mg", "codopant": "W", "share": 25}, "added_cations_1e14_per_cm2": {"Mg": 5.44, "W": 1.81}, "method": "Learned potentials made this structure. NEP89 quenched the two films, and PET-MAD relaxed them, and then, with every mass set to 25 u, melted the middle of the stack at 5000 K, held it at 3200 K for 4.5 ps, cooled it to 1400 K in 9 ps and then to 100 K, and relaxed it. r²SCAN at 500 eV (PAW, Γ point, dipole correction) then relaxed it for up to 12 steps, towards 0.12 eV/Å. Atoms tagged 0 stayed where the potentials put them, and those tagged 2 moved as one body. The undoped stacks' and crystalline oxides' values were calculated beforehand in the DFT code, with the same PAW files. A threshold shift is the vacuum step of a blank, which is the same stack with a layer of HfO₂, less this stack's.", "check_against_measurements": "This method missed its check: for six elements, differences between mean shifts were 0.32 V off, where 0.25 was allowed and predicting no change gives 0.44. That supports a large change's direction, and not its size. The other quantities are unchecked. No measured shift was compared for W.", "limits": "There is no silicon channel, gate metal or fixed charge, and the layer was put at the interface by hand. The potentials have no explicit long-range electrostatics. PET-MAD's energies favour large dipoles more than r²SCAN's do, so it probably exaggerates differences between layers. The slab's free faces can set its gap. The melt's height is fixed by an assumed volume for each oxide, which the added thickness mostly repeats.", "note": "This is one small glass. Its step scatters from glass to glass by 0.6 to 1.2 V, depending on the layer, so only the mean of many is a prediction. A state's shares are as the DFT code divides it among the atoms, and another division would give other shares.", "zero_of_the_shifts": "The blank only adds HfO₂ to HfO₂, which should shift nothing, yet its vacuum step lies 0.26 ± 0.05 V from that of the stack with no layer, for an unknown cause. So the zero of these shifts is unsure by about that much, and those from the blank were mostly more negative than the measured ones. This layer's mean shift is negative from the blank and positive from the stack with no layer, so the calculation doesn't show which way it moves a threshold.", "threshold_shift_of_all_cells_V": {"mean": -0.252, "standard_error": 0.067, "cells": 127, "mean_from_the_stack_with_no_layer": 0.016}, "r2SCAN": {"vacuum_step_hafnia_less_silica_eV": -1.6, "slab_gap_eV": 3.096, "highest_filled_state_shares": {"O": 0.95, "Si": 0.0, "Hf": 0.04, "Mg": 0.0, "W": 0.0}, "lowest_empty_state_shares": {"O": 0.39, "Si": 0.0, "Hf": 0.05, "Mg": 0.03, "W": 0.54}, "threshold_shift_V": 0.51, "largest_force_left_eV_per_angstrom": 0.15, "dopants": {"Mg": {"effective_coordination_number": 4.12, "oxygen_bond_angstrom": 2.017, "share_of_its_oxygens_on_Si": 0.4, "share_of_its_oxygens_on_Hf": 0.6}, "W": {"effective_coordination_number": 4.54, "oxygen_bond_angstrom": 1.835, "share_of_its_oxygens_on_Si": 0.0, "share_of_its_oxygens_on_Hf": 0.8}}, "Si_O_Si_bridges": 44, "oxygens_on_one_Si": 8, "O_O_bonds": 0}, "structure_from_the_learned_potentials": {"cell_angstrom": [10.5, 10.5, 29.0], "elements": "O O O Si O O Si Si O O O O O O Si O O Si Si O O O Si O O Si Si Si Si O O O Si Si O O O O O O O O O Si O Si O O O O O O Si Si Si O Si O Si O Si O O Si O Si Si O O O O O O O Hf Hf O O O Hf O O O Hf O Hf Hf O O O O Hf O Hf O O Hf O Hf O Hf O O Hf O Hf O O O O O O Hf O O O O Hf Hf Hf O O O O O Hf O Hf O O O Hf Hf Hf O O Hf O Hf O O O O O O Mg O O O W O Mg O O O O Mg O O Mg Mg W Mg O", "tags": "01010100010011000111100111110000001010000111001100110011100000001111001121211112211112222111111121111222212212222111221122211112121121122122112111111111111111111111", "positions_angstrom": [[1.491, 1.993, 9.021], [2.155, 4.162, 10.505], [9.067, 2.102, 5.515], [4.883, 9.224, 11.99], [9.126, 8.83, 7.673], [2.734, 7.379, 10.42], [10.117, 4.784, 8.397], [3.852, 3.66, 6.684], [1.049, 8.034, 7.74], [4.98, 8.676, 10.436], [8.272, 7.332, 5.672], [5.706, 0.946, 8.242], [7.176, 2.189, 9.955], [0.532, 10.058, 9.143], [5.2, 6.271, 7.299], [8.322, 10.027, 5.478], [3.523, 3.583, 8.244], [0.875, 0.854, 10.017], [10.274, 3.739, 14.286], [0.254, 4.16, 12.674], [9.267, 9.142, 11.869], [2.605, 4.09, 5.772], [10.39, 8.672, 8.675], [1.93, 0.566, 11.232], [9.291, 6.277, 11.904], [7.341, 2.442, 11.528], [8.745, 0.027, 11.217], [9.625, 4.705, 11.547], [1.323, 4.971, 6.146], [8.034, 4.657, 5.869], [4.728, 7.453, 6.293], [4.507, 6.543, 8.746], [7.152, 0.854, 8.993], [3.943, 8.838, 6.589], [4.487, 0.302, 12.044], [4.949, 4.838, 6.594], [10.014, 4.646, 9.996], [9.481, 3.463, 7.693], [6.614, 1.457, 5.796], [8.233, 0.871, 7.774], [0.058, 4.29, 5.407], [7.699, 10.183, 9.995], [3.009, 2.334, 12.979], [3.932, 7.897, 9.435], [1.112, 4.947, 7.774], [1.286, 8.006, 6.127], [9.915, 1.078, 10.762], [3.782, 2.156, 10.382], [4.82, 10.1, 6.162], [6.773, 6.34, 7.56], [8.349, 3.721, 11.807], [10.133, 7.718, 9.946], [9.26, 3.594, 6.076], [5.319, 1.043, 6.652], [2.706, 3.063, 9.522], [2.972, 5.955, 12.905], [3.307, 1.352, 11.698], [9.29, 6.03, 7.757], [9.034, 8.709, 6.048], [0.013, 8.662, 5.399], [8.076, 6.075, 6.676], [2.578, 8.879, 5.738], [1.52, 6.485, 5.649], [8.101, 0.973, 6.151], [7.863, 1.002, 12.233], [2.578, 7.296, 12.05], [10.04, 7.722, 11.563], [10.342, 7.195, 16.294], [3.565, 8.89, 8.168], [4.25, 2.17, 6.256], [6.221, 9.081, 12.878], [6.113, 2.89, 12.441], [6.658, 5.594, 22.895], [4.696, 4.42, 18.676], [3.946, 5.831, 22.995], [4.442, 9.698, 19.289], [0.773, 4.562, 15.274], [3.806, 8.024, 15.166], [8.516, 0.694, 18.051], [4.062, 1.928, 23.034], [7.97, 0.48, 23.037], [10.352, 9.447, 17.361], [8.413, 3.134, 17.447], [9.145, 9.556, 19.138], [5.816, 2.509, 17.397], [6.727, 7.522, 22.208], [1.164, 3.787, 21.425], [5.024, 7.544, 23.428], [10.244, 3.712, 23.014], [8.412, 10.395, 15.297], [5.08, 9.389, 17.285], [6.816, 3.934, 14.001], [2.461, 0.387, 15.8], [1.444, 0.326, 17.774], [8.07, 1.513, 20.663], [2.392, 5.913, 17.535], [9.32, 9.302, 22.83], [9.86, 7.575, 19.252], [3.447, 5.911, 19.286], [10.377, 5.259, 18.125], [8.948, 1.699, 16.152], [7.786, 8.28, 23.601], [8.073, 6.404, 21.064], [8.936, 5.331, 22.588], [5.453, 2.178, 21.601], [1.282, 4.043, 17.532], [2.476, 2.338, 21.952], [4.656, 5.618, 21.18], [4.693, 7.506, 18.937], [2.092, 5.244, 22.432], [2.741, 0.22, 23.194], [8.245, 9.235, 21.119], [6.148, 4.1, 21.446], [8.849, 4.571, 14.376], [3.136, 9.727, 20.876], [2.022, 4.155, 19.519], [10.019, 6.991, 23.074], [3.935, 9.158, 22.664], [8.782, 8.593, 15.991], [7.364, 2.165, 18.806], [4.393, 3.879, 23.509], [5.254, 0.239, 23.154], [7.781, 3.518, 22.493], [7.764, 8.616, 17.93], [0.564, 10.402, 19.591], [8.796, 5.681, 19.257], [5.033, 3.565, 14.997], [9.147, 2.023, 22.371], [5.086, 5.7, 16.417], [10.468, 0.574, 22.982], [7.393, 5.995, 17.99], [6.179, 7.38, 17.398], [6.59, 0.338, 21.528], [0.93, 7.434, 17.882], [0.594, 2.122, 17.326], [2.639, 7.572, 22.89], [1.449, 0.442, 21.461], [6.839, 7.899, 15.622], [1.056, 7.049, 21.683], [5.561, 8.992, 21.261], [0.155, 2.1, 20.949], [10.276, 5.312, 20.977], [0.598, 9.018, 21.797], [5.988, 0.448, 19.52], [1.947, 7.103, 19.879], [3.606, 1.904, 14.831], [7.34, 4.018, 19.863], [6.168, 5.798, 13.677], [3.129, 3.225, 16.657], [3.799, 9.569, 15.994], [2.434, 8.871, 17.391], [7.117, 7.505, 13.697], [8.977, 7.729, 14.182], [7.399, 2.215, 14.942], [0.98, 7.625, 12.316], [3.206, 0.603, 18.62], [4.404, 6.208, 14.432], [3.595, 8.43, 12.618], [10.208, 2.199, 14.62], [2.344, 4.155, 12.362], [10.038, 6.227, 14.714], [4.791, 3.891, 16.916], [6.812, 0.357, 14.114], [4.838, 0.22, 14.962]]}, "structure_after_r2SCAN": {"cell_angstrom": [10.5, 10.5, 29.0], "elements": "O O O Si O O Si Si O O O O O O Si O O Si Si O O O Si O O Si Si Si Si O O O Si Si O O O O O O O O O Si O Si O O O O O O Si Si Si O Si O Si O Si O O Si O Si Si O O O O O O O Hf Hf O O O Hf O O O Hf O Hf Hf O O O O Hf O Hf O O Hf O Hf O Hf O O Hf O Hf O O O O O O Hf O O O O Hf Hf Hf O O O O O Hf O Hf O O O Hf Hf Hf O O Hf O Hf O O O O O O Mg O O O W O Mg O O O O Mg O O Mg Mg W Mg O", "tags": "01010100010011000111100111110000001010000111001100110011100000001111001121211112211112222111111121111222212212222111221122211112121121122122112111111111111111111111", "positions_angstrom": [[1.491, 1.993, 9.021], [2.086, 4.193, 10.455], [9.067, 2.102, 5.515], [4.799, 9.278, 11.935], [9.126, 8.83, 7.673], [2.668, 7.42, 10.369], [10.117, 4.784, 8.397], [3.852, 3.66, 6.684], [1.049, 8.034, 7.74], [4.929, 8.704, 10.408], [8.272, 7.332, 5.672], [5.706, 0.946, 8.242], [7.163, 2.231, 9.886], [0.519, 10.068, 9.132], [5.2, 6.271, 7.299], [8.322, 10.027, 5.478], [3.523, 3.583, 8.244], [0.825, 0.872, 9.999], [9.927, 3.883, 14.227], [0.058, 4.268, 12.678], [9.187, 9.24, 11.907], [2.605, 4.09, 5.772], [10.39, 8.672, 8.675], [1.86, 0.577, 11.224], [9.188, 6.401, 11.893], [7.241, 2.563, 11.45], [8.676, 0.122, 11.234], [9.491, 4.834, 11.511], [1.323, 4.971, 6.146], [8.034, 4.657, 5.869], [4.728, 7.453, 6.293], [4.507, 6.543, 8.746], [7.152, 0.854, 8.993], [3.943, 8.838, 6.589], [4.369, 0.339, 12.027], [4.949, 4.838, 6.594], [9.99, 4.734, 9.997], [9.481, 3.463, 7.693], [6.614, 1.457, 5.796], [8.233, 0.871, 7.774], [0.058, 4.29, 5.407], [7.652, 10.202, 10.018], [2.842, 2.414, 12.908], [3.904, 7.894, 9.416], [1.112, 4.947, 7.774], [1.286, 8.006, 6.127], [9.865, 1.124, 10.728], [3.733, 2.186, 10.376], [4.82, 10.1, 6.162], [6.773, 6.34, 7.56], [8.209, 3.862, 11.685], [10.056, 7.77, 9.949], [9.26, 3.594, 6.076], [5.319, 1.043, 6.652], [2.673, 3.087, 9.505], [2.751, 6.013, 12.848], [3.206, 1.404, 11.675], [9.29, 6.03, 7.757], [9.034, 8.709, 6.048], [0.013, 8.662, 5.399], [8.076, 6.075, 6.676], [2.578, 8.879, 5.738], [1.52, 6.485, 5.649], [8.101, 0.973, 6.151], [7.77, 1.14, 12.187], [2.459, 7.359, 11.986], [9.948, 7.831, 11.557], [9.713, 7.267, 16.601], [3.565, 8.89, 8.168], [4.25, 2.17, 6.256], [6.139, 9.215, 12.81], [5.943, 3.026, 12.262], [6.063, 5.944, 22.763], [4.204, 4.786, 18.523], [3.351, 6.182, 22.863], [3.837, 10.019, 19.16], [0.292, 4.742, 15.319], [3.299, 8.286, 15.149], [7.994, 0.939, 17.965], [3.467, 2.279, 22.903], [7.375, 0.83, 22.905], [9.927, 9.718, 17.234], [7.747, 3.316, 17.181], [8.614, 9.857, 19.083], [5.189, 2.735, 17.335], [6.132, 7.872, 22.077], [0.569, 4.138, 21.294], [4.429, 7.894, 23.296], [9.649, 4.062, 22.882], [8.032, 10.559, 15.223], [4.664, 9.739, 17.19], [6.446, 4.063, 13.895], [2.105, 0.697, 15.74], [0.986, 0.678, 17.68], [7.496, 1.842, 20.538], [1.74, 6.26, 17.479], [8.725, 9.652, 22.698], [9.43, 7.89, 19.26], [2.914, 6.208, 19.18], [9.624, 5.037, 18.214], [8.507, 1.877, 16.061], [7.191, 8.63, 23.47], [7.478, 6.755, 20.932], [8.341, 5.681, 22.457], [4.858, 2.528, 21.47], [0.728, 4.332, 17.481], [1.881, 2.688, 21.821], [4.061, 5.969, 21.048], [4.176, 7.802, 18.788], [1.497, 5.594, 22.3], [2.146, 0.571, 23.062], [7.65, 9.585, 20.988], [5.553, 4.45, 21.315], [8.477, 4.683, 14.271], [2.541, 10.062, 20.749], [1.549, 4.513, 19.448], [9.424, 7.341, 22.943], [3.34, 9.508, 22.532], [8.336, 8.784, 15.991], [6.798, 2.452, 18.655], [3.798, 4.229, 23.378], [4.659, 0.589, 23.023], [7.186, 3.869, 22.361], [7.301, 8.82, 17.901], [0.032, 10.72, 19.452], [8.236, 6.054, 19.134], [4.664, 3.759, 14.911], [8.552, 2.374, 22.24], [4.558, 6.002, 16.254], [9.873, 0.924, 22.85], [6.862, 6.218, 17.785], [5.661, 7.631, 17.282], [5.995, 0.689, 21.397], [0.524, 7.917, 17.904], [0.064, 2.394, 17.204], [2.044, 7.922, 22.758], [0.854, 0.792, 21.329], [6.381, 8.152, 15.521], [0.461, 7.399, 21.551], [4.966, 9.343, 21.13], [-0.437, 2.446, 20.808], [9.694, 5.671, 20.869], [0.003, 9.368, 21.666], [5.409, 0.763, 19.394], [1.481, 7.483, 19.799], [3.306, 2.138, 14.78], [6.751, 4.33, 19.723], [5.859, 5.964, 13.602], [2.624, 3.569, 16.517], [3.426, 9.877, 15.874], [2.081, 9.275, 17.457], [6.88, 7.607, 13.654], [8.686, 7.814, 14.276], [6.991, 2.324, 14.758], [0.91, 7.813, 12.254], [2.667, 1.05, 18.598], [4.107, 6.55, 14.302], [3.588, 8.382, 12.596], [9.828, 2.346, 14.536], [2.152, 4.22, 12.313], [9.508, 6.268, 15.021], [4.286, 4.185, 16.786], [6.53, 0.486, 13.958], [4.482, 0.406, 14.798]]}, "run_times": ["melt and quench of 2 cells with the learned potential PET-MAD, 64 runs (164 atoms): 1,999 to 5,488 s each on 4 vCPUs (AMD EPYC, Intel Xeon).", "r²SCAN relaxation, 128 runs (164 atoms): 104 to 896 s each on 16 vCPUs (AMD EPYC, Intel Xeon).", "HSE06 single point, 4 runs (164 atoms): 408 to 715 s each on 16 vCPUs (AMD EPYC, Intel Xeon)."]}